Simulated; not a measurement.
{"property": "core-level binding energies and their shifts (XPS)", "surface": "bare NiSi(010), in the setting Pnma, whose b is the shortest axis", "species": "SF6 (sulfur hexafluoride), after a reaction on the surface. It is split into F3S (bonded to the surface's Ni) and 3 × F (bonded to the surface's Si). Within the adsorbate 3 S–F bonds opened.", "series": ["Core levels of the products of the adsorption of fluorinating gases on bare NiSi(010), in the setting Pnma, whose b is the shortest axis, changing the gas", "Core levels of the products of the adsorption of compounds of S on bare NiSi(010), in the setting Pnma, whose b is the shortest axis, changing the ligands", "Core levels of the products of the adsorption of the compounds MF6 on bare NiSi(010), in the setting Pnma, whose b is the shortest axis, changing the central atom M", "Core levels of the products of the adsorption of SF6 on bare silicides and aluminides, changing the compound"], "slab": "The slab was cut from the bulk crystal, with 5 atomic layers. The lowest 2 are held at the bulk's places. Here its cell has 40 Ni, 40 Si, S and 6 F in all, on 1.13 nm², which makes 0.89 of the added species per nm². This five-layer slab takes a (1×2) distortion of up to 0.5 Å, which is calculated and not a measured one, and an adsorbate can change it. The clean face is metastable, as a rearranged form of a slab of 80 atoms lies about 0.1 eV lower in r²SCAN+rVV10.", "definition": "A binding energy is the energy that takes one electron out of that atom's core shell, with the other electrons relaxed and the nuclei held, as in the main line of an X-ray photoelectron spectrum (XPS). It counts from the Fermi level. For a shift from a gas, the clean face's work function is added. A shift is this line less the other, so that a positive one is a higher binding energy. Its initial-state part is the change in the depth of the shell's Kohn–Sham level without a hole, and its final-state part is the rest, which is negative where the hole is better screened. Satellites, multiplets and vibrations are left out.", "method": "Plane-wave PAW DFT in VASP 6.6.1, in r²SCAN, RPBE and PBEsol, all on that one structure, with a cutoff of 450 eV, real-space projectors, Gaussian smearing of 0.15 eV, a shifted 3×3 mesh, and the Coulomb kernel cut off across the vacuum. The PAW files are Ni, Si_GW, S_GW and F. Each energy is the difference of two self-consistent total energies, with and without the hole (ΔSCF). The hole is spherical and has no spin, and the rest of the core is frozen. The runs have no spin. The electron goes to the Fermi level. Our own classical correction, for a charge and its mirror image with the calculated dipole, takes out the repulsion of the hole's periodic images. Charges are Bader's, from critic2, and count the hole's own. They're only a rough guide to a shift, since a hole makes its atom's basin swell, and the border between two atoms of one element moves easily. So a species' gain of Bader electrons overstates what the hole draws from the slab, most of all where its atom is bonded to the surface. A bond here is a distance within about 0.4 Å of the sum of two covalent radii.", "scale": "The calculation gives only differences, so each functional is made to match one measured line of each element, which no shift depends on: S 2p3/2 at 170.2 eV in H2S gas (as given by Jolly, 1980); F 1s at 694.31 eV in HF gas (as given by Beach, 1985); Ni 2p3/2 at 852.8 eV from the Fermi level in NiAl (as given by Hsu et al., 1988); Si 2p3/2 at 107.1 eV in SiH4 gas (our estimate from the 107.3 eV that Ozaki et al., 2016 give for Si 2p, which we take for the doublet's centre).", "known_errors": "Our lab check was on faces of metals, clean and with atoms or small molecules. r²SCAN missed 19 measured shifts of the substrate's own top atoms by 0.07 eV on average, or 20% of their mean size (RPBE by 0.06 eV and PBEsol by 0.06 eV), and by 0.1 at most, and had the right sign in 15 of the 15 of 0.2 eV or more. It missed 34 binding energies by 0.20 eV on average, or 0.05% (RPBE by 0.26 eV and PBEsol by 0.27 eV), and by 0.7 at most. In a change of those from one species or surface to another it missed by 0.29 eV, or 23% of the changes' mean size. That met our own marks. It had no case like this one, with such a species on this sort of substrate, so these values' errors may be larger. The scale of Ni is set in a metallic crystal, and carries over to other materials less well. On such scales r²SCAN's binding energies of gases were off from measurements by -0.1 to +0.1 eV for Sn, -1.2 to -0.3 eV for Ti, -1.1 to -0.3 eV for Cr, +0.3 to +0.4 eV for Fe and +0.2 to +0.9 eV for Co (at most 0.3%), and no other element was tested. A distance between such a line and another element's has that error too, and shifts between like compounds should be surer. On the molecules by which we chose the PAW files, r²SCAN's shifts differed on average from those of all-electron PySCF, whose whole core relaxes, by 0.29 eV for S (6%; 6 molecules; 0.05 eV in the final-state part alone), 0.03 eV for F (3%; 8 molecules; 0.01 eV in the final-state part alone), 0.08 eV for Ni (8%; 3 molecules; 0.23 eV in the final-state part alone) and 0.18 eV for Si (7%; 6 molecules; 0.11 eV in the final-state part alone). In tests on Al, Cu or Ru, a line moved by 0.02 eV on average and 0.07 at most with the holes twice as far apart, at the same coverage (6 holes, in PBEsol); by 0.01 eV on average and 0.02 at most with a finer k-mesh (6 holes, in PBEsol); by 0.04 eV on average and 0.14 at most with a cutoff of 600 eV and exact projectors (6 holes, in r²SCAN). At the top of a tall species the holes' distance moved one by 0.11 eV. No thicker slab of a metal was tested. No shift of a surface species from a free molecule was checked against measurements, and such a one also has the error of the face's vacuum level. The lines are for this coverage, and include the field of the species in the other cells. In three PBEsol tests outside metals, a quarter of the coverage moved a line by 0.14 to 0.37 eV, or 14 to 27% of the species' change to the vacuum level. A line also depends on its structure: bonds 0.02 Å shorter moved one molecule's Hf 4f by 0.22 eV.", "substrate": {"about": "Its own lines are of a hole in a supercell of 96 atoms of the bulk crystal, at the slab's calculated lattice. The scales' crystals have lattices of their own, so even a pure metal's line can differ a little from the one that sets its scale.", "binding_energy_eV": {"Ni 2p3/2": {"r²SCAN": 853.74, "RPBE": 853.68, "PBEsol": 853.66}, "Si 2p3/2": {"r²SCAN": 99.57, "RPBE": 99.68, "PBEsol": 99.77}}, "clean_face's_work_function_eV": {"r²SCAN": 4.72, "RPBE": 4.54, "PBEsol": 4.73}, "work_function_with_the_species_in_r²SCAN_eV": 5.02}, "lines": [{"line": "S 2p3/2", "atom": "S1", "which_is": "S in F3S, bonded to 3 F, and to Ni of the surface", "atoms_like_it_with_itself": 1, "bond_lengths_ang": {"F": [1.57, 1.58, 1.59], "surface Ni": [1.94]}, "height_over_the_clean_face's_outermost_heavy_atom_ang": 2.2, "binding_energy_eV": {"r²SCAN": 167.55, "RPBE": 167.33, "PBEsol": 167.35}, "shifts": [{"from": "free SF6's S bonded to 6 F", "eV": {"r²SCAN": -7.82, "RPBE": -7.69, "PBEsol": -7.49}, "initial-state_part_in_r²SCAN_eV": -3.22, "final-state_part_in_r²SCAN_eV": -4.6}], "in_r²SCAN": {"bader_charge_without_and_with_the_hole_e": [2.07, 1.32], "species'_gain_of_bader_electrons_with_the_hole": 1.17, "correction_for_the_hole's_images_already_included_eV": 0.0}}, {"line": "F 1s", "atom": "F2", "which_is": "F, bonded to Si of the surface", "atoms_like_it_with_itself": 3, "bond_lengths_ang": {"surface Si": [1.61]}, "height_over_the_clean_face's_outermost_heavy_atom_ang": 1.6, "binding_energy_eV": {"r²SCAN": 685.05, "RPBE": 684.98, "PBEsol": 685.05}, "shifts": [{"from": "free SF6's F bonded to S", "eV": {"r²SCAN": -5.12, "RPBE": -5.07, "PBEsol": -5.01}, "initial-state_part_in_r²SCAN_eV": -2.01, "final-state_part_in_r²SCAN_eV": -3.11}], "in_r²SCAN": {"bader_charge_without_and_with_the_hole_e": [-0.86, -0.08], "species'_gain_of_bader_electrons_with_the_hole": 0.33, "range_of_the_like_atoms'_initial-state_shifts_from_this_one_eV": [-0.05, 0.07], "correction_for_the_hole's_images_already_included_eV": -0.01}}, {"line": "F 1s", "atom": "F3", "which_is": "F in F3S, bonded to S", "atoms_like_it_with_itself": 3, "bond_lengths_ang": {"S": [1.57]}, "height_over_the_clean_face's_outermost_heavy_atom_ang": 3.0, "binding_energy_eV": {"r²SCAN": 686.48, "RPBE": 686.35, "PBEsol": 686.44}, "shifts": [{"from": "free SF6's F bonded to S", "eV": {"r²SCAN": -3.68, "RPBE": -3.7, "PBEsol": -3.62}, "initial-state_part_in_r²SCAN_eV": 0.18, "final-state_part_in_r²SCAN_eV": -3.86}], "in_r²SCAN": {"bader_charge_without_and_with_the_hole_e": [-0.65, 0.01], "species'_gain_of_bader_electrons_with_the_hole": 0.85, "range_of_the_like_atoms'_initial-state_shifts_from_this_one_eV": [0.0, 0.19], "correction_for_the_hole's_images_already_included_eV": -0.03}}, {"line": "Ni 2p3/2", "atom": "Ni4", "which_is": "surface Ni bonded to 4 Si, and to S of the species", "atoms_like_it_with_itself": 1, "bond_lengths_ang": {"Si": [2.31, 2.33, 2.4, 2.44], "species S": [1.94]}, "height_over_the_clean_face's_outermost_heavy_atom_ang": 0.2, "binding_energy_eV": {"r²SCAN": 854.15, "RPBE": 854.05, "PBEsol": 854.02}, "shifts": [{"from": "the substrate's own line", "eV": {"r²SCAN": 0.41, "RPBE": 0.37, "PBEsol": 0.36}, "initial-state_part_in_r²SCAN_eV": 0.38, "final-state_part_in_r²SCAN_eV": 0.03}], "in_r²SCAN": {"bader_charge_without_and_with_the_hole_e": [-0.3, -0.02], "correction_for_the_hole's_images_already_included_eV": 0.0}}, {"line": "Si 2p3/2", "atom": "Si5", "which_is": "surface Si bonded to 4 Ni and Si, and to F of the species", "atoms_like_it_with_itself": 3, "bond_lengths_ang": {"Ni": [2.27, 2.36, 2.4, 2.42], "Si": [2.51], "species F": [1.61]}, "height_over_the_clean_face's_outermost_heavy_atom_ang": 0.1, "binding_energy_eV": {"r²SCAN": 100.06, "RPBE": 100.1, "PBEsol": 100.19}, "shifts": [{"from": "the substrate's own line", "eV": {"r²SCAN": 0.49, "RPBE": 0.43, "PBEsol": 0.43}, "initial-state_part_in_r²SCAN_eV": 0.21, "final-state_part_in_r²SCAN_eV": 0.28}], "in_r²SCAN": {"bader_charge_without_and_with_the_hole_e": [1.07, 0.42], "range_of_the_like_atoms'_initial-state_shifts_from_this_one_eV": [-0.02, 0.25], "correction_for_the_hole's_images_already_included_eV": 0.0}}], "agreement_of_the_functionals": {"shifts_whose_sign_they_agree_on": 5, "shifts_whose_sign_they_disagree_on": 0, "their_mean_span": "0.13 eV, or 4% of the shifts' mean size"}, "clean_face's_top_atoms'_binding_energies_in_r²SCAN_eV": ["Si bonded to 4 Ni and Si, 0.0 Å deep: 98.99", "Ni bonded to 4 Si, 0.0 Å deep: 852.90", "Si bonded to 5 Ni, 0.0 Å deep: 99.49", "Ni bonded to 5 Si, 0.1 Å deep: 852.82", "Ni bonded to 6 Si, 1.4 Å deep: 853.49", "Si bonded to 6 Ni and Si, 1.7 Å deep: 99.35", "Ni bonded to 6 Si, 2.0 Å deep: 853.55"], "structure": {"about": "In Å, with z along the outward normal. The atoms with lines are numbered, and the rest of the species and the slab's nearest atoms follow.", "cell_ang": [[10.179, 0.0, 0.0], [0.0, 11.095, 0.0], [0.0, 0.0, 20.0]], "atoms": ["S1 0.00 0.00 0.00", "F2 -2.86 2.06 -0.58", "F3 -0.47 1.23 0.86", "Ni4 0.24 -0.03 -1.92", "Si5 -3.18 1.51 -2.07", "F -0.94 -1.01 0.78", "F -0.28 3.60 -0.60", "F 1.22 -0.29 0.97", "F 2.31 2.11 -0.61", "Si -0.64 4.17 -2.06", "Si 1.94 1.52 -2.07", "Ni -4.88 0.03 -2.21", "Si 1.15 -0.95 -3.86", "Ni -4.74 2.53 -3.50", "Ni -2.18 3.12 -3.55", "Si -1.25 0.91 -3.56", "Ni -2.29 -0.73 -2.33", "Si -0.56 -2.31 -2.32", "Ni 2.77 -0.71 -2.35", "Ni 0.35 2.53 -3.56", "Si -3.90 -0.96 -3.89", "Ni 2.87 3.13 -3.60", "Ni -2.32 5.66 -2.20", "Si -3.14 2.02 -5.36", "Ni 0.23 6.43 -2.32", "Si -5.72 4.20 -2.20", "Ni 0.25 0.50 -5.41", "Si -6.38 0.94 -3.60", "Si 1.23 4.74 -3.58"]}, "run_times": ["the ground state of a slab in VASP, in PBEsol and then RPBE and then r²SCAN (87 atoms): 1,538 s on 16 vCPUs (AMD EPYC).", "a core hole of a slab in VASP, in PBEsol and then RPBE and then r²SCAN, 5 runs (87 atoms): 1,196 to 2,288 s each on 16 vCPUs (AMD EPYC, Intel Xeon)."]}